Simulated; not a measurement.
{"formula": "Y3Pt4Si2", "space_group": "C2/m", "property": "orbital make-up of the electronic states", "method": {"name": "r²SCAN, with Löwdin's projections of the states", "program": "our DFT code", "known_error": "In our tests on 61 crystals, our DFT code and VASP agreed within 0.05 eV on a centre and 1 point on a share nine times in ten, but another choice of orbitals often changes a share by 10 to 60% of itself, and typically moves a centre by 0.1 eV, or by 0.3 for an early metal's d and 0.7 for a metal's p."}, "notes": ["Our DFT code projects the states on free atoms' orbitals, made orthogonal by Löwdin's method, and our own script averages over energy, so counts and shares are approximate.", "A shell's centre is the mean energy of the middle 80% of its filled states, over all its element's atoms, and its marks are the means around their 10% and 90% points. Its count includes its share of the bonds, so a formally empty shell has one too.", "Energies are from the Fermi level, and states are counted down to −12 eV, or −17 for Y 4d and Si 3p. A shell may have gaps between its marks, so its centre is a mean and needn't be a level. Weight in a distant band can pull a mark far out, and the centre too.", "Densities of states are of both spins, and are converged to about 5%, except beside narrow peaks and in dips. Those at the Fermi level are averaged over about 0.1 eV, so beside a steep edge they take in its tail.", "The rest of the states lies in shells that aren't named, such as most elements' outer s, or in no orbital, as between the atoms. Most metals' empty p shells aren't projected on, so their neighbours' counts and shares take in part of that weight.", "The d shell of Y is wide enough to take in part of the neighbours' states, so its weight in the filled states and at the Fermi level can be too high.", "These states are calculated without spin–orbit coupling, which would split Pt 5d."], "values": {"filled_shells": {"Y 4d": {"electrons_per_atom": 2.0, "centre_eV": -2.98, "lower_mark_eV": -6.6, "upper_mark_eV": -0.4}, "Pt 5d": {"electrons_per_atom": 9.0, "centre_eV": -3.74, "lower_mark_eV": -5.3, "upper_mark_eV": -2.1}, "Si 3p": {"electrons_per_atom": 2.9, "centre_eV": -3.74, "lower_mark_eV": -6.2, "upper_mark_eV": -0.6}}, "states_at_the_fermi_level_per_eV_per_atom": 0.43, "mean_states_per_eV_per_atom_in_ranges_from_the_fermi_level": {"−1.5 to 0 eV": 0.49, "−0.3 to 0 eV": 0.42, "0 to 0.3 eV": 0.48, "0 to 1.5 eV": 0.47}, "shares_at_the_fermi_level_percent": {"Y 4d": 40, "Si 3p": 21, "Pt 5d": 21, "the rest": 18}, "states_at_the_fermi_level_per_eV_per_atom_of_its_element": {"Y 4d": 0.52, "Pt 5d": 0.2, "Si 3p": 0.4}}, "structure": {"cell": {"a": 10.348, "b": 4.295, "c": 8.451, "beta": 112.17}, "sites": [["Y", "2a", 0, 0, 0], ["Y", "4i", 0.3639, 0, 0.3091], ["Pt", "4i", 0.0989, 0, 0.4129], ["Pt", "4i", 0.282, 0, 0.9201], ["Si", "4i", 0.3385, 0, 0.6704]], "relaxed_in": "r²SCAN", "starting_structure": "a calculated one from the Alexandria database"}, "ground_state": {"method": "r²SCAN", "program": "our DFT code", "energy_above_hull_meV_per_atom": 32, "magnetic_order": "none"}, "notes_on_the_results": {"notes": ["Within 1.5 eV of the Fermi level the density of states, per eV and atom and averaged over about 0.1 eV, is highest (0.67) at −0.80 eV. Within 1.5 eV of the Fermi level it is lowest (0.30) at the lower end of that range."]}, "run_times": {"this_property": ["Our DFT code, r²SCAN single point with density of states (9 atoms, 10×10×10 k-mesh, 18×18×18 k-mesh for the density of states): 1.7 min on 16 vCPUs (AMD EPYC)."]}}